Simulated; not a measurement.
{"formula": "Rh3Si", "space_group": "Pnma", "property": "plasma frequency and Fermi velocity", "method": {"name": "r²SCAN", "program": "The DFT code and BoltzTraP2 26.3.1", "known_error": "In our tests on 28 metals, its plasma frequencies missed the measured ones by 13% in the median and were mostly too high, most of all in the magnets Fe and FeSn, at 1.7 and 2.6 times the measured."}, "notes": ["BoltzTraP2 interpolated the bands from 1116 irreducible k-points. The sums over the Fermi surface are at 300 K, without spin–orbit coupling. The plasma frequency is Drude's, unscreened. All electrons are taken to have one mean free path λ, which isn't calculated. Correlations that make electrons heavier are left out."], "structure": {"cell": {"a": 5.226, "b": 7.912, "c": 5.162}, "sites": [["Rh", "4c", -0.0008, 0.25, 0.0283], ["Rh", "8d", 0.1845, 0.0137, 0.6859], ["Si", "4c", 0.4595, 0.25, 0.9887]], "relaxed_in": "r²SCAN", "starting_structure": "a calculated one from the Alexandria database"}, "values": {"plasma_frequency_eV": 3.21, "rms_fermi_velocity_1e5_m_per_s": 3.17, "resistivity_times_mean_free_path_1e-16_ohm_m2": 16.2, "lowest_plasma_frequency_eV": 2.78, "highest_plasma_frequency_eV": 3.92, "resistivity_times_mean_free_path_along_best_axis_1e-16_ohm_m2": 11.4, "resistivity_times_mean_free_path_along_worst_axis_1e-16_ohm_m2": 20.6}, "ground_state": {"method": "r²SCAN", "program": "dft", "energy_above_hull_meV_per_atom": 33, "magnetic_order": "none"}, "notes_on_the_results": {"notes": ["The plasma frequency is 3.92 eV along b, 2.80 along c and 2.78 along a, with a root mean square of 3.21. On their own k-mesh, these sums have 0.52 states per eV and atom at the Fermi level.", "The resistivity times λ is 11.4 × 10⁻¹⁶ Ω m² along b, 20.4 along c and 20.6 along a, with a harmonic mean of 16.2."]}, "run_times": {"this_property": ["r²SCAN single point with band energies, 8 runs (16 atoms, 216 k-points): from 7 s (bands at 80 k-points) to 68 s (bands at 320 k-points) on 16 vCPUs, summing to 3.8 min.", "BoltzTraP2, band interpolation and Boltzmann transport, 4 runs (16 atoms, 9 bands): from 3 s (80 irreducible k-points) to 10 s (1,116 irreducible k-points) on 4 vCPUs (AMD EPYC), summing to 20 s.", "Together these used 61 vCPU-minutes."]}}